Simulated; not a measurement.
{"formula": "Sr2Ag2In3", "space_group": "C2/m", "property": "orbital make-up of the electronic states", "method": {"name": "r²SCAN, with Löwdin's projections of the states", "program": "our DFT code", "known_error": "In our tests on 61 crystals, our DFT code and VASP agreed within 0.05 eV on a centre and 1 point on a share nine times in ten, but another choice of orbitals often changes a share by 10 to 60% of itself, and typically moves a centre by 0.1 eV, or by 0.3 for an early metal's d and 0.7 for a metal's p."}, "notes": ["Our DFT code projects the states on free atoms' orbitals, made orthogonal by Löwdin's method, and our own script averages over energy, so counts and shares are approximate.", "A shell's centre is the mean energy of the middle 80% of its filled states, over all its element's atoms, and its marks are the means around their 10% and 90% points. Its count includes its share of the bonds, so a formally empty shell has one too.", "Energies are from the Fermi level, and states are counted down to −12 eV, or −17 for In 5s and In 5p. A shell may have gaps between its marks, so its centre is a mean and needn't be a level. Weight in a distant band can pull a mark far out, and the centre too.", "Densities of states are of both spins, and are converged to about 5%, except beside narrow peaks and in dips. Those at the Fermi level are averaged over about 0.1 eV, so beside a steep edge they take in its tail.", "The rest of the states lies in shells that aren't named, such as most elements' outer s, or in no orbital, as between the atoms. Most metals' empty p shells aren't projected on, so their neighbours' counts and shares take in part of that weight.", "The empty d shell of Sr is projected on for the shares, and not for the counts.", "The d shell of Sr is wide enough to take in part of the neighbours' states, so its weight at the Fermi level can be too high.", "These states are calculated without spin–orbit coupling, which would split In 5p."], "values": {"filled_shells": {"Ag 4d": {"electrons_per_atom": 9.8, "centre_eV": -5.22, "lower_mark_eV": -5.8, "upper_mark_eV": -4.7}, "In 5s": {"electrons_per_atom": 1.4, "centre_eV": -5.45, "lower_mark_eV": -7.7, "upper_mark_eV": -1.6}, "In 5p": {"electrons_per_atom": 2.6, "centre_eV": -2.3, "lower_mark_eV": -6.0, "upper_mark_eV": -0.4}}, "states_at_the_fermi_level_per_eV_per_atom": 0.41, "mean_states_per_eV_per_atom_in_ranges_from_the_fermi_level": {"−1.5 to 0 eV": 0.45, "−0.3 to 0 eV": 0.47, "0 to 0.3 eV": 0.41, "0 to 1.5 eV": 0.47}, "shares_at_the_fermi_level_percent": {"In 5p": 45, "Sr 4d": 32, "In 5s": 7, "Ag 4d": 3, "the rest": 13}, "states_at_the_fermi_level_per_eV_per_atom_of_its_element": {"Sr 4d": 0.47, "Ag 4d": 0.048, "In 5s": 0.063, "In 5p": 0.43}}, "structure": {"cell": {"a": 11.538, "b": 4.668, "c": 7.941, "beta": 117.92}, "sites": [["Sr", "4i", 0.359, 0, 0.2256], ["Ag", "4i", 0.3645, 0, 0.7915], ["In", "2a", 0, 0, 0], ["In", "4i", 0.1288, 0, 0.4406]], "relaxed_in": "r²SCAN", "starting_structure": "a calculated one from the Alexandria database"}, "ground_state": {"method": "r²SCAN", "program": "our DFT code", "energy_above_hull_meV_per_atom": 82, "magnetic_order": "none"}, "notes_on_the_results": {"notes": ["Within 1.5 eV of the Fermi level the density of states, per eV and atom and averaged over about 0.1 eV, is highest (0.57) at −0.80 eV. Within 1.5 eV of the Fermi level it is lowest (0.32) at −1.25 eV."]}, "run_times": {"this_property": ["Our DFT code, r²SCAN single point with density of states, 2 runs (7 atoms, 9×9×9 k-mesh, 17×17×17 k-mesh for the density of states): 76 to 79 s each on 16 vCPUs (AMD EPYC).", "Of these, the runs added for the analysis of the shells (methods run: r²SCAN) used 20 vCPU-minutes.", "Of these, the runs added for the analysis of the Fermi level (methods run: r²SCAN) used 21 vCPU-minutes.", "A calculation may also rest on runs that weren't added for it."]}}